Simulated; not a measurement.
{"formula": "ScCoRuGe", "space_group": "F-43m", "property": "Bader charges", "method": {"name": "r²SCAN, with Bader's analysis of the density", "program": "our DFT code", "known_error": "In our tests on over 100 crystals, our DFT code's and VASP's mean charges of an element differed by 0.01 e in the median, and by about 0.3 e at most, in perchlorates, where our DFT code's match a calculation with all the electrons."}, "notes": ["A Bader charge is not an oxidation state: in a salt it's usually smaller, and in an alloy it also counts how the atoms share the space.", "Our own script averages the atoms' charges, and gives any maximum of the density on a bond between two like atoms of a non-metal or metalloid to those atoms.", "Electrons between the atoms, as in an electride, count as an atom's unless the density has a maximum there.", "The remaining notes are on the crystal's structure and ground state.", "r²SCAN puts the magnetic metals Cr, Fe and Co too low in energy beside many of their compounds, so one that has been made can seem unstable, most of all where that element is among its competing phases."], "values": {"mean_charges_e": {"Sc": 1.45, "Co": -0.39, "Ru": -0.92, "Ge": -0.15}, "mean_basin_volumes_Å3": {"Sc": 9.2, "Co": 13.3, "Ru": 17.7, "Ge": 14.7}}, "structure": {"cell": {"a": 6.032}, "sites": [["Sc", "4a", 0, 0, 0], ["Co", "4c", 0.25, 0.25, 0.25], ["Ru", "4d", 0.75, 0.75, 0.75], ["Ge", "4b", 0.5, 0.5, 0.5]], "relaxed_in": "r²SCAN", "starting_structure": "a calculated one from the Open Quantum Materials Database"}, "ground_state": {"method": "r²SCAN", "program": "our DFT code", "energy_above_hull_meV_per_atom": 163, "magnetic_order": "none"}, "run_times": {"this_property": ["Our DFT code, r²SCAN single point with Bader charges (4 atoms, 16×16×16 k-mesh): 16 s on 4 vCPUs (AMD EPYC)."]}}